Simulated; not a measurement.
{"formula": "Ca3Pd2Sb2", "space_group": "Pbcm", "property": "electric field gradients and quadrupole couplings", "method": {"name": "r²SCAN", "program": "our DFT code", "known_error": "In our tests on 74 crystals, 83 quadrupole couplings of various elements lay typically 10% from the measured ones, and within 25% four times in five, though small ones can be far off."}, "notes": ["The gradients are for atoms at rest. Vzz is the tensor's principal value of largest size. A coupling is the size of eQVzz/h, for the isotope's tabulated quadrupole moment Q (Stone, IAEA, INDC(NDS)-0833, 2021). A site's number counts its element's sites in the structure's order.", "Spin–orbit coupling is left out, which can move the gradients at and beside Sb. In our tests it moved some heavy elements' by next to nothing, and Bi's in Bi₂Se₃ by over half.", "The gradient at Pd is what is left of large parts that cancel. In our repeats of gradients over 0.3 × 10²¹ V/m² that passed our other checks, our DFT code's and VASP's sizes differed by over a quarter at 3 of 36 sites of Pd and 12 of 55 of Pt."], "caution": "Some of these results are doubtful; see the notes after them.", "values": {"sites": {"Ca1": {"Vzz_1e21_V_per_m2": 1.61, "asymmetry": 0.47, "isotope": "43Ca", "quadrupole_coupling_size_MHz": 1.59, "highest_NQR_line_MHz": 0.332}, "Ca2": {"Vzz_1e21_V_per_m2": -1.72, "asymmetry": 0.89, "isotope": "43Ca", "quadrupole_coupling_size_MHz": 1.69, "highest_NQR_line_MHz": 0.332}, "Pd": {"Vzz_1e21_V_per_m2": 20.2, "asymmetry": 0.06, "isotope": "105Pd", "quadrupole_coupling_size_MHz": 322, "highest_NQR_line_MHz": 96.7}, "Sb1": {"Vzz_1e21_V_per_m2": 7.4, "asymmetry": 0.4, "Vzz_axis": "along b", "isotope": "121Sb", "quadrupole_coupling_size_MHz": 97.2, "highest_NQR_line_MHz": 28.3}, "Sb2": {"Vzz_1e21_V_per_m2": -8.85, "asymmetry": 0.63, "Vzz_axis": "at 88° to its shortest bond (to Pd)", "isotope": "121Sb", "quadrupole_coupling_size_MHz": 116, "highest_NQR_line_MHz": 32.7}}}, "structure": {"cell": {"a": 5.765, "b": 8.535, "c": 13.853}, "sites": [["Ca", "4d", 0.1456, 0.2372, 0.25], ["Ca", "8e", 0.3532, 0.6026, 0.0995], ["Pd", "8e", 0.1141, 0.5423, 0.5892], ["Sb", "4c", 0.1853, 0.25, 0], ["Sb", "4d", 0.3547, 0.8895, 0.25]], "relaxed_in": "r²SCAN", "starting_structure": "a calculated one from the Alexandria database"}, "ground_state": {"method": "r²SCAN", "program": "our DFT code", "energy_above_hull_meV_per_atom": 6, "magnetic_order": "none"}, "notes_on_the_results": {"notes": ["By Löwdin's projections, Sb1's p orbital along the axis of Vzz holds 1.27 electrons, and the two across it 1.36 each on average; Sb2's p orbital along the axis of Vzz holds 1.42 electrons, and the two across it 1.33 each on average. These counts move charge from anions to cations, so they compare only between sites with like neighbours, and to about 0.03 electron. In our tests an imbalance of under 0.2 electron followed the gradient poorly.", "At Ca1, Ca2 and Pd, a coarser mesh of k-points may change the gradient by up to a quarter, or by 0.04 × 10²¹ V/m² where it is small.", "Where the asymmetry is near 1, Vzz's sign and axis say little.", "The remaining notes are on the crystal's structure and ground state.", "The ground state's bands, in r²SCAN, touch or overlap only slightly, and that functional can close a real gap."]}, "run_times": {"this_property": ["Our DFT code, r²SCAN single point with electric field gradients, 2 runs (28 atoms): 17 s (105 k-points) and 25 s (150 k-points) on 16 vCPUs (Intel Xeon).", "Our DFT code, r²SCAN single point (28 atoms, 140 k-points): 65 s on 16 vCPUs (Intel Xeon).", "Together these used 29 vCPU-minutes."]}}